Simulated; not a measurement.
{"title": "A matched pair for the selective deposition of Co: CoCp₂, with BuSH as the inhibitor, on Ru(0001) and on SiOCH", "precursor": "CoCp₂ [bis(cyclopentadienyl)cobalt]", "inhibitor": "BuSH [butanethiol]", "co-reactant": "H₂ [hydrogen]", "series": ["Selective deposition: each precursor, after BuSH [butanethiol], on two surfaces. The first is bare Ru(0001), and the second is methylated amorphous SiO₂ (a model of SiOCH), with 2.8 Si–CH₃ and 1.4 OH per nm²", "Selective deposition: CoCp₂ [bis(cyclopentadienyl)cobalt], after each inhibitor, on two surfaces. The first is bare Ru(0001), and the second is methylated amorphous SiO₂ (a model of SiOCH), with 2.8 Si–CH₃ and 1.4 OH per nm²"], "method": "Plane-wave PAW DFT, on periodic slabs. Learned potentials quenched any glass and proposed the poses and paths, and r²SCAN+rVV10 refined the lowest, so it gives the structures, bond lengths and charges. The other functionals' energies are single points on those structures, with hybrids only where the slab has a gap. A lower pose or path may exist, and only a few sorts of first reaction were searched. On a layer those were up to three sorts at what is left of the surface, and one attack on the inhibitor.", "known_errors": "Such calculations failed our test of whether they predict a measured selectivity. A kinetic rule, which we fixed beforehand, turned their energies into a call of growth on one surface, on the other, or with no selectivity. It was right for 22 of 50 published cases (44%), where always saying “no selectivity” is right for 25. Of the 25 selective cases it got 6 and had 3 backwards, and it called 9 of the other 25 selective. Where all the functionals agreed it was right for 19 of 38. On 24 further cases it got 11, as does that same guess. This tests the slabs, the energies and that rule together, and says nothing of any one energy's accuracy. The simpler comparisons of rates that are given here weren't tested themselves, and neither they nor the methods' agreement should be read as a forecast of whether or where a film grows. Each surface is one small, ideal patch, which is taken to stay as it is. A rate is that of the most reactive site that was found, however scarce, so a face with few such sites can seem as reactive as one with many. Steps, grain boundaries, dirt, later reactions, the precursor's decomposition in the gas and the growth of nuclei are left out, so a ratio of first steps' rates isn't a film's selectivity. This method's transition states missed our check against measurements: r²SCAN+rVV10 put 18 of 19, mostly of small molecules on silicon and metals, lower against the gas than experiments do, and was off by 0.38 eV on average (76% of their mean size, or 3.7 decades in a rate at 250 °C), and rev-vdW-DF2 by 0.30 eV (59%). A second check judged r²SCAN+rVV10's mean errors by pass marks that we fixed beforehand. Its measurements are mostly of small molecules, and its desorptions mostly of weakly bound ones, near 200 K. The 55 free-energy barriers to desorption from metals were 22% off, mostly too high, which passes, but is no better than guessing one value for all (rev-vdW-DF2 was 30% off, mostly too low, and misses). Without Au and Ag r²SCAN+rVV10's error is 32%, which would miss. The 31 on bare oxides and graphite were 18% off, which passes (rev-vdW-DF2 was 29% off, and misses). The 20 prefactors of desorption were 1.5 decades off, mostly too high, which only just passes, but is no better than guessing one value for all. The 16 free-energy barriers to a first reaction on metals were 26% off, mostly too low, which misses (rev-vdW-DF2 was 26% off, mostly too low, and misses). The 14 free-energy barriers to a layer's decomposition on metals were 51% off, mostly too high, which misses, and is no better than guessing one value for all (rev-vdW-DF2 was 50% off, and misses). The worst was four times too high, in a perfect layer that left its fragments no free site, and 3 more layers gave no value. The 10 chances that a precursor reacts at a collision were 4.2 decades off, too high in 8, which misses, and is no better than guessing one value for all (rev-vdW-DF2 was 4.0 decades off, too high in 8, and misses). About half of those references are our estimates from the dose that saturates a face, whereas the calculation is for its best site. The 12 chances that H₂ or CH₄ reacts at a collision with a metal were 1.6 decades off, too high in 12, which passes (rev-vdW-DF2 was 1.0 decades off, too high in 10, and passes). The 43 full layers' densities were 27% off, which misses. On metals the outcome was right for 42 of 43 molecules that react on heating, and 18 of 27 that leave whole, which misses. Another 5 of its slowest cases hadn't ended. No rate was checked for a precursor of Mo, Ru or Hf, on a native oxide, or for any precursor on a layer. The SiOCH slab may not be in its lowest form. ", "definitions": "Energies are electronic ones, in eV, with no zero-point term. A binding energy, a top and a reaction energy count from the surface and the molecule apart, and are negative where they lie lower. A reaction's top is its highest saddle, or what stands in for one, and its products may lie higher still. Its barrier is that top above the whole molecule's bound state, as it's given. No barrier was searched between that state and the gas or a path's start, so the desorption barrier is taken as the binding's size. A reaction's values are those of the site where its path was followed, and its product may lie lower at another. A table of the fastest reaction's rates takes each method's own fastest at each temperature. But on a layer each reaction's way in from the gas was followed too, and gives the top where it's the harder step. A layer's loss counts from the intact layer, with any co-reactant apart. It's that of one of the better-held molecules, so a weaker one may go sooner, and the last ones later. A method that has no value for it is given r²SCAN+rVV10's in the fates. Those and the uptakes are a freshly dosed layer's, before any co-reactant. A star marks what is bound to the surface, and ·H a molecule or ligand that has taken up a hydrogen.", "rates": {"about": "Rates are by transition-state theory, from each named method's energies on r²SCAN+rVV10's structures, with a value for each temperature. The spread is the range of the methods' logarithms. rev-vdW-DF2 and optB88-vdW are close kin, so their agreement shows little. Gases are ideal, with their translation, rigid rotation, symmetry number and spin. Calculated vibrations are r²SCAN+rVV10's harmonic ones, of the whole molecule and of the surface's light atoms that it engages. A small imaginary one counts as real, and any under 50 cm⁻¹ is raised to that. Estimated vibrations come from a rule of ours, which turns a gas's rigid motions into soft vibrations and is fitted to calculated ones, so their prefactors are only typical ones. On 919 calculated states, most of them outside that fit, it misses the free energy's thermal part by 12% on average (about 13-fold in a rate at 280 °C), and by far more with bulky ligands, so it's shifted to match a like calculated state where there is one. For a bulky precursor that is bonded or reacting on an insulator's layer, that shift instead comes from fits of ours to how tightly its structure is held, made on about 4,000 calculated states. With each face left out in turn, they miss those states' thermal part by 5% on average (about threefold in a rate at 250 °C). They're less sure in the most crowded states, and at a top that is no saddle. On a conductor's layer the same fits are used, and are less sure, since they were made on insulators. They're corrected there by half of their mean miss on the clean face, for that precursor or else for others. Every site is taken to cover 0.2 nm², to match the calculated one, to ignore its neighbours and to trap each molecule that strikes it while it's empty. Desorption follows from that by detailed balance. “At once” marks a constant over kT/h, about 10¹³ s⁻¹, where this theory fails and no spread is given. A reaction's rate is how fast an unreacted site is converted for good, if that were its only reaction. A product can fall back until its by-product leaves, or until a further step uses it up, which is assumed to take a second. Only the time that a site spends unreacted is counted, so a rate can exceed that step's. A layer's group that leaves as a molecule counts as lost only once it's in the gas. An H atom that splits off an arriving molecule on a metal is assumed not to return. The rate includes the wait for a molecule, so it can't exceed the collisions, and methods that all reach that limit may still differ on the barrier. Tunnelling, other conformers and a weakly bound molecule's free gliding are left out, so the spread isn't the whole error. These are single steps on an ideal face, and not rates of growth.", "celsius": [150, 250, 350], "pressures_Pa": {"precursor": 10, "inhibitor": 100, "co-reactant": 100}}, "surfaces": {"Ru(0001)": {"is": "bare Ru(0001)", "work_function_eV": {"r²SCAN+rVV10": 5.15}}, "SiOCH": {"is": "methylated amorphous SiO₂ (a model of SiOCH), with 2.8 Si–CH₃ and 1.4 OH per nm²", "note": "This is one patch of 1.5 nm² of one glass, whose sites differ from each other and from other patches'. It has strained small rings, and hollows about 5 Å deep. Its methyls are all on top, where a real low-k film also has them inside, and often pores.", "slab's_band_edges_from_the_vacuum_eV": {"r²SCAN+rVV10": {"highest_filled": -7.73, "lowest_empty": -1.43}, "HSE06-D3(BJ)": {"highest_filled": -8.57, "lowest_empty": -1.24}}}}, "precursor_on_the_clean_surfaces": {"Ru(0001)": {"cell": "1.01 nm², 64 atoms before the gas, 3×3 k-points and 510 eV", "whole_molecule": {"held_by": "4 bonds between its C and the face's Ru", "shortest_distances_Å": {"its C to the face's Ru": 2.24}, "its_most_stretched_bond": "C–C, by 4%", "bader_charge_of_the_bound_molecule_e": -0.08, "binding_energy_eV": {"r²SCAN+rVV10": -1.92, "rev-vdW-DF2": -1.66, "optB88-vdW": -1.56, "spread": "0.36 eV (19%)"}, "vibrations": "calculated", "desorption": {"log10_prefactor_per_second_at_250_C": 16.9, "log10_rate_constant_per_second": {"r²SCAN+rVV10": [-5.5, -1.2, 1.7], "rev-vdW-DF2": [-2.4, 1.3, 3.8], "optB88-vdW": [-1.2, 2.3, 4.6], "spread": [4.3, 3.5, 2.9]}}}, "fastest_reaction_by_r²SCAN+rVV10_at_250_C": {"equation": "CoCp₂ → C₁₀H₉Co* + H*, by C–H scission", "sort": "scission of one of its C–H bonds", "lengths_at_its_top_Å": {"C–H, parting": 1.45}, "bader_charge_of_the_gas's_atoms_at_its_end_e": -0.34, "reaction_energy_eV": {"r²SCAN+rVV10": -2.55, "rev-vdW-DF2": -2.33, "optB88-vdW": -2.18, "spread": "0.37 eV (15%)"}, "vibrations": "calculated", "log10_prefactor_per_second_at_250_C": 12.2}, "other_reactions": [{"equation": "CoCp₂ → Co(C₅H₅)* + C₅H₅*", "doubts": ["Some of these results are doubtful; see the notes after them."], "r²SCAN+rVV10": {"reaction_energy_eV": -4.29}, "notes_on_the_results": {"doubts": ["Its saddle is DFT's version of a proposed path's top, and wasn't joined to the reactants and the product, so a higher one may lie on the way.", "On its path the molecule comes near its periodic image, so the values include that contact."]}}]}, "SiOCH": {"whole_molecule": {"held_by": "no bond or hydrogen bond, going by distances", "shortest_distances_Å": {"its Co to the face's H": 2.72}, "bader_charge_of_the_bound_molecule_e": 0.03, "binding_energy_eV": {"r²SCAN+rVV10": -0.69, "rev-vdW-DF2": -0.6, "optB88-vdW": -0.83, "HSE06-D3(BJ)": -0.74, "spread": "0.23 eV (33%)"}, "vibrations": "calculated", "desorption": {"log10_prefactor_per_second_at_250_C": 17.1, "log10_rate_constant_per_second": {"r²SCAN+rVV10": [10.3, 11.6, 12.5], "rev-vdW-DF2": [11.4, 12.5, "at once"], "optB88-vdW": [8.7, 10.3, 11.4], "HSE06-D3(BJ)": [9.7, 11.2, 12.1], "spread": [2.7, 2.2, null]}}}, "fastest_reaction_by_r²SCAN+rVV10_at_250_C": {"equation": "O–H* + CoCp₂ → O–Co(C₅H₅)* + CpH", "doubts": ["Some of these results are doubtful; see the notes after them."], "sort": "exchange of its C₅H₅ with the face's O–H", "lengths_at_its_top_Å": {"O–H, parting": 0.97, "H–C, forming": 1.96, "Co–O, forming": 2.51}, "reaction_energy_with_the_by_product_in_the_gas_eV": {"r²SCAN+rVV10": 0.81, "rev-vdW-DF2": 1.31, "optB88-vdW": 1.03, "HSE06-D3(BJ)": 0.22, "spread": "1.09 eV (135%)"}, "the_same_with_the_product_settled_to_a_lower_form_which_the_rates_do_not_use_eV": {"r²SCAN+rVV10": 0.68, "rev-vdW-DF2": 1.2, "optB88-vdW": 0.87, "HSE06-D3(BJ)": 0.08, "spread": "1.12 eV (165%)"}, "desorption_barrier_of_the_by_product_eV": {"r²SCAN+rVV10": 1.24, "rev-vdW-DF2": 1.6, "optB88-vdW": 1.68, "HSE06-D3(BJ)": 0.57, "spread": "1.11 eV (90%)"}, "vibrations": "calculated", "log10_prefactor_per_second_at_250_C": 13.0, "notes_on_the_results": {"doubts": ["The total spin changes on its way, and that crossing wasn't calculated."]}}}}, "inhibitor_on_the_clean_surfaces": {"Ru(0001)": {"cell": "1.01 nm², 64 atoms before the gas, 3×3 k-points and 510 eV", "whole_molecule": {"held_by": "2 bonds between its S and the face's Ru", "shortest_distances_Å": {"its S to the face's Ru": 2.3}, "bader_charge_of_the_bound_molecule_e": -0.01, "binding_energy_eV": {"r²SCAN+rVV10": -2.08, "rev-vdW-DF2": -1.77, "optB88-vdW": -1.71, "spread": "0.37 eV (18%)"}, "vibrations": "calculated", "desorption": {"log10_prefactor_per_second_at_250_C": 18.3, "log10_rate_constant_per_second": {"r²SCAN+rVV10": [-5.8, -1.2, 1.9], "rev-vdW-DF2": [-2.1, 1.8, 4.5], "optB88-vdW": [-1.4, 2.4, 4.9], "spread": [4.4, 3.6, 3.0]}}}, "fastest_reaction_by_r²SCAN+rVV10_at_250_C": {"equation": "BuSH → SBu* + H*, by S–H scission", "sort": "scission of its S–H bond", "lengths_at_its_top_Å": {"S–H, parting": 1.4}, "bader_charge_of_the_gas's_atoms_at_its_end_e": -0.54, "reaction_energy_eV": {"r²SCAN+rVV10": -3.55, "rev-vdW-DF2": -3.14, "optB88-vdW": -3.02, "spread": "0.53 eV (15%)"}, "vibrations": "calculated", "log10_prefactor_per_second_at_250_C": 12.3}, "other_reactions": [{"equation": "BuSH → C₄H₉S* + H*, by C–H scission", "doubts": ["Some of these results are doubtful; see the notes after them."], "r²SCAN+rVV10": {"reaction_energy_eV": -2.51}, "notes_on_the_results": {"doubts": ["Its reaction energy is that of a lower form of the product, to which no way was calculated."]}}]}, "SiOCH": {"whole_molecule": {"held_by": "1 hydrogen bond between its S and the face's H and 1 hydrogen bond between its H and the face's O", "shortest_distances_Å": {"its S to the face's H": 2.22, "its H to the face's O": 2.27}, "bader_charge_of_the_bound_molecule_e": 0.06, "binding_energy_eV": {"r²SCAN+rVV10": -0.76, "rev-vdW-DF2": -0.75, "optB88-vdW": -0.96, "HSE06-D3(BJ)": -0.87, "ωB97M-V": -0.77, "spread": "0.21 eV (28%)"}, "vibrations": "calculated", "desorption": {"log10_prefactor_per_second_at_250_C": 16.9, "log10_rate_constant_per_second": {"r²SCAN+rVV10": [9.3, 10.8, 11.7], "rev-vdW-DF2": [9.4, 10.8, 11.8], "optB88-vdW": [6.8, 8.8, 10.1], "HSE06-D3(BJ)": [7.9, 9.6, 10.8], "ωB97M-V": [9.1, 10.6, 11.6], "spread": [2.6, 2.0, 1.7]}}}, "fastest_reaction_by_r²SCAN+rVV10_at_250_C": {"equation": "OH* + BuSH → SBu* + H₂O", "sort": "condensation of its S–H with the face's O–H group", "lengths_at_its_top_Å": {"S–H, parting": 1.76, "Si–O, parting": 1.8, "H–O, forming": 1.11, "Si–S, forming": 2.4}, "reaction_energy_with_the_by_product_in_the_gas_eV": {"r²SCAN+rVV10": 0.29, "rev-vdW-DF2": 0.25, "optB88-vdW": 0.14, "HSE06-D3(BJ)": 0.13, "ωB97M-V": 0.24, "spread": "0.16 eV (55%)"}, "desorption_barrier_of_the_by_product_eV": {"r²SCAN+rVV10": 0.32, "rev-vdW-DF2": 0.26, "optB88-vdW": 0.31, "HSE06-D3(BJ)": 0.26, "ωB97M-V": 0.28, "spread": "0.06 eV (19%)"}, "vibrations": "calculated and estimated", "log10_prefactor_per_second_at_250_C": 11.5}, "other_reactions": [{"equation": "BuSH → SBu* + H*, by S–H scission, opening one of the face's Si–O bonds", "r²SCAN+rVV10": {"reaction_energy_eV": -0.4}, "notes_on_the_results": {"doubts": ["At 250 °C its product mostly falls back."]}}]}}, "inhibitor_layers": {"Ru(0001)": {"form": "a layer of C₄H₉S from BuSH, held by S–Ru bonds (BuSH → C₄H₉S* + ½ H₂)", "molecules_in_the_cell": 9, "molecules_per_nm2": 5.7, "height_Å": 7.7, "bonds_to_the_face": {"S–Ru": {"for_each_molecule": 2.8, "mean_Å": 2.37}}, "share_of_the_face_hidden_from_above": 0.99, "widest_opening_from_above_Å": 0.2, "widest_opening_with_one_missing_Å": 2.3, "energy_of_adding_the_first_eV": {"r²SCAN+rVV10": -2.93, "rev-vdW-DF2": -2.64, "optB88-vdW": -2.6, "spread": "0.33 eV (11%)"}, "loss_by_heat": {"equation": "C₄H₉S* → C₄H₉* + S*", "doubts": ["Some of these results are doubtful; see the notes after them."], "reaction_energy_eV": {"r²SCAN+rVV10": 0.16, "rev-vdW-DF2": 0.11, "optB88-vdW": 0.09, "spread": "0.07 eV (44%)"}, "vibrations": "calculated and estimated", "log10_rate_of_crossing_its_top_per_molecule_per_second": {"r²SCAN+rVV10": [4.7, 6.3, 7.4], "rev-vdW-DF2": [5.4, 6.8, 7.8], "optB88-vdW": [5.0, 6.5, 7.6], "spread": [0.7, 0.5, 0.4]}, "notes_on_the_results": {"doubts": ["By r²SCAN+rVV10 at 250 °C its product mostly falls back, so its rate of crossing is an upper limit on its decomposing by this path.", "In C₄H₉S* → C₄H₉* + S* nothing was followed to the gas. Its products were reached by no joined path, and may still lie far above their lowest places. So the molecule may decompose nearly as fast as it crosses that top.", "Its reaction energy is that of a lower form of the product, to which no way was calculated.", "The layer is crowded, in that its weakest molecule gains 1.0 eV less than a lone one in r²SCAN+rVV10. Any one molecule's loss can relieve that, so a fast loss may only thin the layer.", "Some states of C₄H₉S* → C₄H₈ + SH* were found at another of the layer's molecules than its first path, so the atoms that are listed for those may be a bystander's."]}}, "loss_by_H₂": {"equation": "C₄H₉S* + H₂ → BuSH + H*", "doubts": ["Some of these results are doubtful; see the notes after them."], "note": "In r²SCAN+rVV10 its top is crossed far faster than this, and the rate is set by the escape of what leaves.", "reaction_energy_with_the_by_product_adsorbed_eV": {"r²SCAN+rVV10": 0.46, "rev-vdW-DF2": 0.58, "optB88-vdW": 0.65, "spread": "0.19 eV (41%)"}, "reaction_energy_with_the_by_product_in_the_gas_eV": {"r²SCAN+rVV10": 1.57, "rev-vdW-DF2": 1.49, "optB88-vdW": 1.74, "spread": "0.25 eV (16%)"}, "vibrations": "calculated", "log10_rate_per_molecule_per_second": {"r²SCAN+rVV10": [-9.5, -5.2, -2.9], "rev-vdW-DF2": [-7.8, -4.5, -2.4], "optB88-vdW": [-10.8, -6.9, -4.3], "spread": [3.0, 2.4, 1.9]}, "notes_on_the_results": {"doubts": ["Another proposed path, which might be lower, came to nothing in DFT.", "A stretch of its way has no located saddle, and a higher one may lie there.", "Its saddle is very loose, or another motion's.", "This is of H₂'s binding. No bound state of the whole molecule was found.", "The layer is crowded, in that its weakest molecule gains 1.0 eV less than a lone one in r²SCAN+rVV10. Any one molecule's loss can relieve that, so a fast loss may only thin the layer."]}}}, "SiOCH": {"no_layer": "No layer was built, since by r²SCAN+rVV10 the whole molecule leaves within a second even at 100 °C, and no reaction that was found would leave a lasting product within an hour at 1 kPa and up to 400 °C."}}, "precursor_on_a_full_layer": {"Ru(0001)": {"note": "These take the layer as given, though r²SCAN+rVV10 doesn't show it to stay at 150 or 250 or 350 °C.", "whole_molecule": {"held_by": "no bond or hydrogen bond, going by distances", "shortest_distances_Å": {"its H to an inhibitor's H": 2.32}, "height_of_its_Co_above_the_undisturbed_layer's_highest_heavy_atom_Å": 3.1, "bader_charge_of_the_bound_molecule_e": 0.02, "binding_energy_eV": {"r²SCAN+rVV10": -0.53, "rev-vdW-DF2": -0.54, "optB88-vdW": -0.75, "spread": "0.22 eV (42%)"}, "vibrations": "estimated", "desorption": {"log10_prefactor_per_second_at_250_C": 16.5, "log10_rate_constant_per_second": {"r²SCAN+rVV10": [11.5, 12.5, "at once"], "rev-vdW-DF2": [11.3, 12.3, 13.0], "optB88-vdW": [8.8, 10.3, 11.3], "spread": [2.7, 2.2, null]}}}}}, "precursor_on_a_layer_with_one_molecule_missing": {"Ru(0001)": {"note": "These take the layer as given, though r²SCAN+rVV10 doesn't show it to stay at 150 or 250 or 350 °C.", "whole_molecule": {"held_by": "no bond or hydrogen bond, going by distances", "shortest_distances_Å": {"its C to an inhibitor's H": 2.75}, "height_of_its_Co_above_the_undisturbed_layer's_highest_heavy_atom_Å": 2.3, "bader_charge_of_the_bound_molecule_e": 0.03, "binding_energy_eV": {"r²SCAN+rVV10": -0.53, "rev-vdW-DF2": -0.46, "optB88-vdW": -0.67, "spread": "0.21 eV (40%)"}, "vibrations": "estimated", "desorption": {"log10_prefactor_per_second_at_250_C": 16.5, "log10_rate_constant_per_second": {"r²SCAN+rVV10": [11.4, 12.4, 13.1], "rev-vdW-DF2": [12.3, "at once", "at once"], "optB88-vdW": [9.9, 11.1, 12.0], "spread": [2.4, null, null]}}}, "fastest_reaction_by_r²SCAN+rVV10_at_250_C": {"equation": "CoCp₂ → C₁₀H₉Co* + H*, by C–H scission", "doubts": ["Some of these results are doubtful; see the notes after them."], "sort": "scission of one of its C–H bonds", "lengths_at_its_top_Å": {"C–H, parting": 1.54}, "reaction_energy_eV": {"r²SCAN+rVV10": -0.52, "rev-vdW-DF2": -0.28, "optB88-vdW": -0.41, "spread": "0.24 eV (46%)"}, "vibrations": "estimated", "log10_prefactor_per_second_at_250_C": 9.7, "notes_on_the_results": {"doubts": ["By r²SCAN+rVV10 at 250 °C its H could return within a second, so its rate holds only if that H is carried off.", "The search moved inhibitors by up to 1.5 Å across the face, and the energies include that. No barrier to those moves was calculated, so the layer may block more than this shows."]}}}}, "comparison": {"about": "These are calculated steps on ideal slabs, and no forecast of whether or where a film grows, even where the methods agree. A rule that we built on such steps called 22 of 50 published cases of selective deposition rightly (44%), where always saying “no selectivity” gets 25. What follows comes from the same states as the rates above. The precursor's uptake is how often an empty site gains it for at least a second. Where the bound molecule stays that long, every collision is assumed to count, less any that a calculated saddle before that state turns back. Otherwise it's the collisions times the chance of its likeliest reaction that leaves its central atom there. It has a range where a product can fall back or carry that atom off, or where the whole molecule, if it ignored its neighbours, would fill most sites but leaves within a second, as the further step that uses that state up takes a second or no time. Where r²SCAN+rVV10 has a by-product leave within that second, its calculated exit is the further step, and gives no range. By our own criterion the inhibitor stays where a lone molecule takes the layer's form within 100 s at 100 Pa, and then can't return to the gas within a second. A form that loses an H to a metal, or an acidic one to a bare metallic nitride's N or a metal's adsorbed O (whose hop to the metal is assumed), stays instead unless it's over 0.2 eV uphill in free energy, with that H adsorbed or gone as H₂ at 0.1 Pa, and always where we lack the H's energy. The layer is then taken to be complete, unless heat removes one of its molecules, or takes one over the top of a scission on a metal (other than a β hydrogen's), within a second, which may only thin it, and the precursor then has no rate. Nor has it where a form that wouldn't last crosses such a top, or loses one of two fragments other than H, sooner than it returns to the gas. Otherwise, where no form stays the surface is taken to be clean, though a few molecules may still break there, and where only another form does, whose layer wasn't calculated, the precursor has no rate. A layer is full by our own cut-off on what a further molecule gains, and a missing molecule's site is as it was before the inhibitor came. Further bonds, cross-links and reactions of a molecule's leftover ligands are left out, and only a few sorts of loss were searched. A form that has given off a by-product is assumed not to return, though on a hydroxylated oxide it might, by taking a neighbouring OH's proton.", "the_inhibitor's_fate": {"Ru(0001)": {"r²SCAN+rVV10": ["thins or decomposes", "thins or decomposes", "thins or decomposes"], "rev-vdW-DF2": ["thins or decomposes", "thins or decomposes", "thins or decomposes"], "optB88-vdW": ["thins or decomposes", "thins or decomposes", "thins or decomposes"]}, "SiOCH": {"r²SCAN+rVV10": ["reacts too slowly to stay", "reacts too slowly to stay", "reacts too slowly to stay"], "rev-vdW-DF2": ["reacts too slowly to stay", "reacts too slowly to stay", "reacts too slowly to stay"], "optB88-vdW": ["reacts too slowly to stay", "reacts too slowly to stay", "reacts too slowly to stay"], "HSE06-D3(BJ)": ["reacts too slowly to stay", "reacts too slowly to stay", "reacts too slowly to stay"], "ωB97M-V": ["reacts too slowly to stay", "reacts too slowly to stay", "reacts too slowly to stay"]}}, "log10_of_the_precursor's_uptake_on_Ru(0001)_over_that_on_SiOCH": {"without the inhibitor": {"r²SCAN+rVV10": [11.0, 9.7, 8.8], "rev-vdW-DF2": [15.3, 12.3, 10.3], "optB88-vdW": [11.9, 9.6, 8.0], "spread": [4.3, 2.7, 2.3]}}, "at_250_C": {"the inhibitor": "By r²SCAN+rVV10, on Ru(0001) the inhibitor thins or decomposes, and on SiOCH it reacts too slowly to stay. On Ru(0001) heat breaks up a better-held molecule of the layer in very roughly 10^-6 s (C₄H₉S* → C₄H₉* + S*, +0.2 eV), though its fragments may rejoin. What that leaves can differ from the calculated gap.", "without the inhibitor": "By r²SCAN+rVV10, on Ru(0001) the precursor binds by 1.9 eV and stays, and is assumed to be taken up at every collision, which is an upper limit, as any barrier on its way in is left out. On SiOCH the precursor is taken up by reacting (O–H* + CoCp₂ → O–Co(C₅H₅)* + CpH), at about 10^-5 s⁻¹. Its calculated uptake is at least tenfold faster on Ru(0001) by all 3 methods."}}, "run_times": {"about": "Measured hours of all the calculations that this pair draws on, most of which other records share. A card is a GPU.", "programs": ["dft", "dft", "PET-MAD-S 1.6.0", "dft-python", "simple-dftd3 1.7"], "r²SCAN+rVV10": {"core_hours": 3571.18}, "rev-vdW-DF2": {"core_hours": 220.06}, "optB88-vdW": {"core_hours": 270.4}, "HSE06-D3(BJ)": {"core_hours": 25.59, "card_hours": 0.04}, "ωB97M-V": {"core_hours": 31.68, "card_hours": 0.07}, "searches, and other runs": {"core_hours": 810.75, "card_hours": 0.24}}}